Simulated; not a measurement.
{"formula": "Cs2Ce2HfS6", "space_group": "C2/m", "property": "magnetic ordering temperature, exchange couplings and magnons", "method": {"name": "r²SCAN linear response, with a classical Monte Carlo", "program": "The DFT code and UppASD 6.0.2", "known_error": "Our tests had too few crystals with such spins to give its error."}, "notes": ["These values belong to the calculated collinear order, which may well not be the real one, and another order would have others.", "The spins are turned slightly, with all the electrons free to relax, and the energy is mapped on E = −Σ J e·e over pairs of unit vectors, so a positive J favours parallel spins.", "The response is on a k-mesh of 100 points, with 122 empty bands and a smearing of 0.05 eV.", "The Curie–Weiss temperature is much rougher than an ordering temperature, and can have the wrong sign where couplings compete.", "With the same couplings, quantum spins S would have mean-field and Curie–Weiss temperatures (S + 1)/S times as large as these classical ones.", "The remaining notes are on the crystal's structure and ground state.", "r²SCAN leaves the 4f electron of trivalent Ce at the Fermi level, which can make an insulator a metal. A partly filled 4f shell has several states in r²SCAN, and a calculation can end in one that is up to 0.1 eV per atom above the lowest.", "Beside the open 4f shell of trivalent Ce, Eu or Yb, the gap in r²SCAN+rVV10 usually opens at the 4f levels, and was 4 to 8 times too narrow in our tests on five oxides.", "r²SCAN+rVV10 can choose the wrong magnetic order, or give one to a crystal that really has none."], "caution": "Some of these results are doubtful; see the notes after them.", "values": {"curie_temperature_K": null}, "structure": {"cell": {"a": 7.063, "b": 12.087, "c": 8.477, "beta": 106.6}, "sites": [["Cs", "4g", 0, 0.1717, 0], ["Ce", "4h", 0, 0.3338, 0.5], ["Hf", "2c", 0, 0, 0.5], ["S", "4i", 0.2396, 0, 0.3214], ["S", "8j", 0.2141, 0.1523, 0.6792]], "relaxed_in": "r²SCAN+rVV10", "starting_structure": "a calculated one from the Alexandria database"}, "ground_state": {"method": "r²SCAN+rVV10", "program": "dft", "energy_above_hull_meV_per_atom": 32, "magnetic_order": "ferromagnetic", "kind_of_order_is_decided_in_this_method": false}, "notes_on_the_results": {"notes": ["Because of the f moments of Ce, none of the figures below is given as a value.", "In this calculation it is an insulator, with a gap of 0.23 eV. That is judged on a k-mesh, between whose points so narrow a gap may close. Its spins are Ce 1.00 μB, with what they induce around them. Spin–orbit coupling is left out, and the functional describes the f moments of Ce badly, so what follows may be far from the truth.", "The chief couplings in meV, each with the first atom's number of such neighbours: Ce–Ce +0.62 (1 at 4.02 Å), +1.07 (2 at 4.07 Å), +0.11 (4 at 7.00 Å), +0.06 (2 at 7.06 Å), +0.40 (1 at 8.07 Å).", "All of one atom's couplings add up to: Ce +3.72 meV. The model fades them out between 7 and 14 Å, and each sum is of the faded ones, though the chief couplings are given whole.", "In the model this order is stable against every small turn, so no spiral, canting or other order lies lower.", "In a classical Monte Carlo (UppASD) it orders at 6.8 K, against 14 K in mean field. In one direction its order has next to no stiffness, since its layers or chains are hardly coupled or since couplings cancel, and a lone layer or chain of such spins never quite orders. So the Monte Carlo's figure is only an estimate: the temperature at which the order spreads across the finite sample that was simulated, or across one of its layers. Whether and where the real crystal orders would depend on its anisotropy and on quantum fluctuations, which are left out. The Curie–Weiss temperature is +14 K for these classical spins.", "Magnons, by UppASD's linear spin-wave theory without anisotropy: their band is 13 meV wide, and the stiffness D of ħω = Dq² is 8.9 meV Å², the geometric mean of three principal values that run from 0.34 to 54. That is an exchange stiffness A of 0.02 pJ/m.", "In our tests this response put near neighbours' couplings up to about 4 meV too far in favour of the order that it started from. With couplings as weak as these, that can decide whether the order is stable, and raise its temperature and its magnons' energies and speeds.", "The remaining notes are on the crystal's structure and ground state.", "The magnetic order is undecided, since the lowest states are too close to rank with confidence.", "The magnetic order is in doubt, since the runs that ranked the orders may have filled the orbitals differently.", "An earlier run with moments ended about 33 meV per atom below the ground state that is given, in a state of the electrons that the final runs didn't find again. So the crystal's energy is probably too high by about that, and the differences between its magnetic orders are in doubt."]}, "run_times": {"this_property": ["r²SCAN single point (11 atoms, 48 k-points, spin-polarised, light settings): 2.4 min on 4 vCPUs (Intel Xeon).", "r²SCAN single point with exchange couplings (11 atoms, 100 k-points, spin-polarised): 13 min on 16 vCPUs (Intel Xeon).", "UppASD, classical Heisenberg Monte Carlo temperature scan with the model's ground state and spin waves (2 spins and 64 couplings per cell, supercells of some thousands of spins): 44 s on 16 vCPUs (Intel Xeon).", "Together these used 3.9 vCPU-hours."]}}